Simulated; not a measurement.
{"formula": "TiAuIn", "space_group": "F-43m", "property": "Raman spectrum", "method": {"name": "harmonic modes at Γ, from force constants, Born charges and Raman tensors by perturbation theory in r²SCAN, with Placzek's formula for a powder's areas at 532 nm and 300 K, off resonance", "program": "The DFT code, with our own scripts for the modes, their symmetries and their areas", "known_error": "In our tests on 40 insulators, half of 110 measured Raman lines were met within 1.4%, and nine in ten within 7%; the line of largest area was the one that is measured strongest in 8 of 10 crystals (whose spectra we took from memory), and no efficiency was set against a measured one."}, "notes": ["Strongest means of largest area. Widths aren't calculated, and a narrow line may stand taller.", "Stability away from Γ wasn't calculated.", "The values leave out spin–orbit coupling.", "The remaining notes are on the crystal's structure and ground state.", "In an intermetallic compound, boride, carbide or silicide of a transition metal, the gap in r²SCAN can be too wide as well as too narrow."], "caution": "Some of these results are doubtful; see the notes after them.", "structure": {"cell": {"a": 6.29}, "sites": [["Ti", "4a", 0, 0, 0], ["Au", "4c", 0.25, 0.25, 0.25], ["In", "4b", 0.5, 0.5, 0.5]], "relaxed_in": "r²SCAN", "starting_structure": "a calculated one from the Alexandria database"}, "values": {"lines_allowed_by_symmetry": 2, "strongest_line_cm-1": 198, "strongest_line_percent_of_area": 84, "strongest_line_efficiency_1e-9_per_cm_per_sr": 28000, "total_efficiency_1e-9_per_cm_per_sr": 33000, "lines": [{"frequency_cm-1": 165, "symmetry": "T2", "area_percent_of_strongest": 19, "kinetic_energy_and_motion": "In 67%, Au 32%"}, {"frequency_cm-1": 198, "symmetry": "T2", "area_percent_of_strongest": 100, "kinetic_energy_and_motion": "Ti 85%"}], "optical_modes_by_where_symmetry_allows_them": {"Raman and infrared": "2T2"}, "mean_electronic_permittivity": 24.73}, "ground_state": {"method": "r²SCAN", "program": "dft", "energy_above_hull_meV_per_atom": 4, "magnetic_order": "none"}, "notes_on_the_results": {"notes": ["With a least direct gap of only 0.96 eV in r²SCAN, the Raman strengths are rough, and in our test a gap of 1.2 eV gave ZnO the wrong strongest line. They grow fast as a gap narrows, so any error in the gap shows in them, and a laser of 2.33 eV that is near the real gap, or above it, gives other strengths, by resonance.", "Polar modes are given at their transverse frequencies, with only the Raman area that is scattered within about 15 cm⁻¹ of those. Their longitudinal and oblique waves scatter at other frequencies, up to 213 cm⁻¹, and are left out of the lines, the total and the shares.", "The remaining notes are on the crystal's structure and ground state.", "Learned potentials relaxed some other structures of this formula and put them higher, and DFT didn't calculate them, so one may still be lower."]}, "run_times": {"this_property": ["r²SCAN DFPT Γ-point phonons, permittivity and Born charges with their ground state (3 atoms, 7×7×7 k-mesh, further k-points of its own for the field's response): 21 s on 4 vCPUs (Intel Xeon).", "r²SCAN DFPT Raman tensors and χ⁽²⁾ with their ground state (3 atoms, 5×5×5 k-mesh, 8×8×8 k-mesh for the density and further k-points of its own for the field's response): 41 s on 16 vCPUs (AMD EPYC).", "Together these used 12 vCPU-minutes."]}}